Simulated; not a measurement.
{"formula": "Cu3Au2", "space_group": "C2/m", "property": "Mössbauer parameters", "of": {"nucleus": "197Au"}, "method": {"name": "r²SCAN", "program": "dft", "known_error": "Those of linear gold(I) were 11 to 38% too small, and those of square-planar gold(III) up to 1.9 mm/s off, most of all where the measured one is near zero."}, "notes": ["Spin–orbit coupling is left out, which can move the gradients at and beside Au. In our tests it moved some heavy elements' by next to nothing, and Bi's in Bi₂Se₃ by over half."], "values": {"sites": {"Au": {"isomer_shift_mm_per_s": null, "quadrupole_splitting_mm_per_s": -0.36, "Vzz_1e21_V_per_m2": -3.28, "asymmetry": 0.37, "Vzz_axis": "at 58° to its shortest bond (to Cu)"}}}, "structure": {"cell": {"a": 8.503, "b": 3.797, "c": 6.021, "beta": 133.78}, "sites": [["Cu", "2a", 0, 0, 0], ["Cu", "4i", 0.1984, 0, 0.5944], ["Au", "4i", 0.412, 0, 0.2022]], "relaxed_in": "r²SCAN", "starting_structure": "a calculated one from the Alexandria database"}, "ground_state": {"method": "r²SCAN", "program": "dft", "energy_above_hull_meV_per_atom": 18, "magnetic_order": "none"}, "notes_on_the_results": {"notes": ["The parameters are for atoms at rest. Velocities are for the γ ray of 77.3 keV. The splitting has the sign of eQVzz, for the ground level's tabulated quadrupole moment Q of +547 mb (Stone, IAEA, INDC(NDS)-0833, 2021).", "At Au the isomer shift comes out as +1.95 mm/s.", "By Löwdin's projections in the DFT code, Au's d orbitals hold 9.76 electrons, and dxy + dx²−y² − (dxz + dyz)/2 − dz² is 0.00, with z along the axis of Vzz. These counts move charge from anions to cations, so they compare only between sites with like neighbours, and to about 0.03 electron. A positive imbalance makes Vzz more positive, but uneven p orbitals, which aren't counted, often outweigh it.", "The isomer shift is against a source in Pt, from the density at the nucleus by a straight line that is fitted to the measured shifts of 12 sites. It misses those by nearly a fifth of their range, so the shift isn't given as a value.", "The remaining notes are on the crystal's structure and ground state.", "Another structure of this formula, one from OQMD in space group P4/m, lies 9 meV per atom below the crystal."]}, "run_times": {"this_property": ["r²SCAN single point with electric field gradients (5 atoms, 6,000 k-points): 46 s on 16 vCPUs (Intel Xeon).", "r²SCAN single point with electric field gradients on a coarser k-mesh as a check (5 atoms, 2,808 k-points): 54 s on 4 vCPUs (Intel Xeon).", "r²SCAN single point (5 atoms, 1,296 k-points): 39 s on 4 vCPUs (AMD EPYC).", "Together these used 18 vCPU-minutes."]}}